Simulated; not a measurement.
{"formula": "ScCrRh4Al2", "space_group": "P4/mmm", "property": "magnetocrystalline anisotropy and orbital moments", "method": {"name": "r²SCAN with spin–orbit coupling, in the projected form, by second variation, summed by tetrahedra", "program": "dft", "known_error": "On 20 ferromagnetic metals in our tests, given their measured structures and orders, it had the measured easy direction for 16 and the anisotropy constant within a factor of two for 10, but another order can reverse its sign. r²SCAN has no unique form for spins that can tilt. On 60 random magnets with small cells, in the DFT code but with smearing, older PAW data and coarser k-meshes, the spin–orbit part in its multicollinear form, which we trust less, differed from the projected form's by a median of 21%, and had the other sign for 6. In the projected form, second variation came within 10% of self-consistent runs for 56 of the 58 of those that had both."}, "notes": ["In the calculated order, spins are opposed in half of the Cr–Cr pairs at 4.31 Å and in all at 6.08 Å. The real crystal's pattern can be another.", "The anisotropy is for 0 K, and includes the dipolar energy. We haven't tested the orbital moments against measurements.", "The remaining notes are on the crystal's structure and ground state.", "r²SCAN can give a metal moments that are too large, or that the real one lacks, and can choose the wrong order."], "values": {"anisotropy_constant_MJ_per_m3": 0.0075, "anisotropy_energy_meV_per_magnetic_atom": 0.0053, "hard_axis": "b", "direction_is_clear_of_the_k_point_error": false, "orbital_moments_μB": {"spins along c": {"Cr": 0.019}, "spins along a": {"Cr": 0.011}}}, "structure": {"cell": {"a": 4.315, "c": 6.08}, "sites": [["Sc", "1a", 0, 0, 0], ["Cr", "1d", 0.5, 0.5, 0.5], ["Rh", "4i", 0, 0.5, 0.2588], ["Al", "1b", 0, 0, 0.5], ["Al", "1c", 0.5, 0.5, 0]], "relaxed_in": "r²SCAN", "starting_structure": "a calculated one from the Open Quantum Materials Database"}, "ground_state": {"method": "r²SCAN", "program": "dft", "energy_above_hull_meV_per_atom": 0, "magnetic_order": "antiferromagnetic"}, "notes_on_the_results": {"notes": ["Spin–orbit coupling is added to the collinear state by second variation. In r²SCAN the spin moments within atomic spheres are Cr ±2.94 μB.", "The easiest direction comes out as c. Spins along a cost 0.005 meV per magnetic atom more, and along b, the hardest, 0.511. The barrier between the first two is K = 0.008 MJ/m³, to within about 0.110 from the k-points and how they are summed. K is too near its error, so which direction is easier isn't settled. The order has less symmetry than the crystal, and this is for the domain whose spins are reversed by the shortest step along b and kept by that along a.", "In meV per magnetic atom, the energy along a less that along c is made of +0.177 from spin–orbit coupling in second variation with smearing, −0.156 from removing the smearing and −0.017 from the dipolar fields between the atoms (without a sample's shape). Half the change in each element's spin–orbit energy is Sc −0.002, Cr −0.104, Rh +0.296, Al −0.002. That splits what two elements cause together equally between them, and would add up to the first part if second order were exact. The shares leave out what removing the smearing adds, so they are at best a rough guide to which element causes the anisotropy.", "Orbital moments are means over a site's atoms, projected on orthogonalised (Löwdin) atomic orbitals, in second variation, and positive where parallel to the atom's spin.", "The dipolar part is summed over the spin density of the run without spin–orbit coupling. It leaves out each atom's field on itself, taking an atom to be all the points that lie nearest to it. With touching spheres as the atoms, it would be −0.016 meV per magnetic atom, in place of −0.017.", "In its projected form, r²SCAN sees the spin density only along the direction that is being tested, so a tilt of the spins away from that direction has no exchange field.", "The finest k-mesh has 6,075 points. The directions' energies are summed on it by tetrahedra, which have no smearing but converge more slowly with the k-mesh. The density, the spin and orbital moments and the elements' shares have a Gaussian smearing of 0.1 eV. The PAW data and the cutoff, of 528 eV, are the defaults of the DFT code."]}, "run_times": {"this_property": ["r²SCAN single point (16 atoms, 225 k-points, spin-polarised): 55 s on 8 vCPUs (Intel Xeon).", "NumPy and SciPy, dipolar sum over the spin density: 11 s on 8 vCPUs (Intel Xeon).", "r²SCAN single point with force-theorem magnetic anisotropy, continued from the converged state, 2 runs (16 atoms, 225 k-points, spin-polarised): 11 min (1,800-point k-mesh for the non-self-consistent bands) and 23 min (6,075-point k-mesh for the non-self-consistent bands) on 8 vCPUs (Intel Xeon).", "Together these used 4.8 vCPU-hours."]}}